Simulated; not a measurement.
{"formula": "Ba3Mn2ZrO9", "space_group": "P6_3/mmc", "property": "infrared spectrum", "method": {"name": "r²SCAN+U (U = 1.7 eV on Mn), from the harmonic vibrations at Γ and the Born charges, with those charges from Berry phases, and with the electronic permittivity in HSE06", "program": "dft", "known_error": "In our tests of r²SCAN on 200 measured infrared and Raman lines of 41 crystals, half of the frequencies were within 1.6% and nine in ten within 7%, soft ones worst, but no intensity was compared with a measurement; none of those tests was on a magnet."}, "notes": ["In our tests HSE06's electronic permittivity was 5% below the measured one in MnO, and 7 to 25% below PBEsol+U's in four oxides.", "By symmetry, the optical modes are 5A1g + 6E1g + 8E2g, seen in Raman spectra alone; 6A2u + 8E1u, seen in infrared spectra alone; and A1u + 2A2g + 6B1g + 2B1u + B2g + 6B2u + 7E2u, seen in neither.", "Only a few kinds of bond are examined in naming a mode's motion, so it may also stretch others.", "The lines are at their harmonic, transverse frequencies. Stability away from Γ wasn't calculated. Intensities are areas, averaged over directions and for a mole of the formula as it's written. A relative one has the largest as 100, and is null where symmetry forbids the line. Brackets give the direction of the field that is absorbed. Only the main shares of the kinetic energy are given.", "The remaining notes are on the crystal's structure and ground state.", "In our tests on oxides, the gap in r²SCAN with a U missed measured ones by 0.5 eV on average, and was about as often too wide as too narrow.", "r²SCAN+U can choose the wrong magnetic order, or give one to a crystal that really has none."], "values": {"infrared_active_lines": 14, "strongest_line_cm-1": 519, "its_intensity_km_per_mol": 5804, "total_intensity_km_per_mol": 18341, "highest_polar_longitudinal_frequency_cm-1": 736, "lines": [{"frequency_cm-1": 68, "symmetry": "E2u", "relative_intensity": null, "raman_active": false, "kinetic_energy": "Ba 61%, Zr 18%"}, {"frequency_cm-1": 78, "symmetry": "E2g", "relative_intensity": null, "raman_active": true, "kinetic_energy": "Ba 85%"}, {"frequency_cm-1": 86, "symmetry": "B1g", "relative_intensity": null, "raman_active": false, "kinetic_energy": "Ba 99%"}, {"frequency_cm-1": 92, "symmetry": "A2u (∥ c)", "relative_intensity": 1, "raman_active": false, "kinetic_energy": "Ba 80%"}, {"frequency_cm-1": 92, "symmetry": "B2u", "relative_intensity": null, "raman_active": false, "kinetic_energy": "Ba 99%"}, {"frequency_cm-1": 97, "symmetry": "A1g", "relative_intensity": null, "raman_active": true, "kinetic_energy": "Ba 99%"}, {"frequency_cm-1": 105, "symmetry": "E1g", "relative_intensity": null, "raman_active": true, "kinetic_energy": "Ba 80%, O 15%"}, {"frequency_cm-1": 110, "symmetry": "E1u (⊥ c)", "relative_intensity": 0, "raman_active": false, "kinetic_energy": "Ba 95%"}, {"frequency_cm-1": 121, "symmetry": "E2g", "relative_intensity": null, "raman_active": true, "kinetic_energy": "Ba 99%"}, {"frequency_cm-1": 128, "symmetry": "B1g", "relative_intensity": null, "raman_active": false, "kinetic_energy": "Ba 99%"}, {"frequency_cm-1": 136, "symmetry": "A2u (∥ c)", "relative_intensity": 7, "raman_active": false, "kinetic_energy": "Ba 60%, O 21%, Mn 18%"}, {"frequency_cm-1": 147, "symmetry": "A2g", "relative_intensity": null, "raman_active": false, "kinetic_energy": "O 100%"}, {"frequency_cm-1": 147, "symmetry": "E1u (⊥ c)", "relative_intensity": 18, "raman_active": false, "kinetic_energy": "Ba 48%, O 26%"}, {"frequency_cm-1": 150, "symmetry": "E1g", "relative_intensity": null, "raman_active": true, "kinetic_energy": "O 70%, Ba 20%"}, {"frequency_cm-1": 150, "symmetry": "E2u", "relative_intensity": null, "raman_active": false, "kinetic_energy": "Ba 39%, O 33%, Zr 17%"}, {"frequency_cm-1": 173, "symmetry": "E2g", "relative_intensity": null, "raman_active": true, "kinetic_energy": "O 71%, Mn 17%"}, {"frequency_cm-1": 196, "symmetry": "B2g", "relative_intensity": null, "raman_active": false, "kinetic_energy": "O 100%"}, {"frequency_cm-1": 197, "symmetry": "B1u", "relative_intensity": null, "raman_active": false, "kinetic_energy": "O 100%"}, {"frequency_cm-1": 198, "symmetry": "B1g", "relative_intensity": null, "raman_active": false, "kinetic_energy": "Mn 66%, O 33%"}, {"frequency_cm-1": 198, "symmetry": "B2u", "relative_intensity": null, "raman_active": false, "kinetic_energy": "Zr 71%, O 21%"}, {"frequency_cm-1": 213, "symmetry": "E2g", "relative_intensity": null, "raman_active": true, "kinetic_energy": "O 74%, Mn 23%"}, {"frequency_cm-1": 235, "symmetry": "E1u (⊥ c)", "relative_intensity": 3, "raman_active": false, "kinetic_energy": "O 71%, Zr 18%"}, {"frequency_cm-1": 254, "symmetry": "A1u", "relative_intensity": null, "raman_active": false, "kinetic_energy": "O 100%"}, {"frequency_cm-1": 255, "symmetry": "E2u", "relative_intensity": null, "raman_active": false, "kinetic_energy": "Zr 50%, O 48%"}, {"frequency_cm-1": 263, "symmetry": "A2u (∥ c)", "relative_intensity": 32, "raman_active": false, "kinetic_energy": "Zr 71%, O 23%"}, {"frequency_cm-1": 269, "symmetry": "E1u (⊥ c)", "relative_intensity": 44, "raman_active": false, "kinetic_energy": "Zr 51%, O 46%"}, {"frequency_cm-1": 272, "symmetry": "A2g", "relative_intensity": null, "raman_active": false, "kinetic_energy": "O 100%"}, {"frequency_cm-1": 289, "symmetry": "B1u", "relative_intensity": null, "raman_active": false, "kinetic_energy": "O 100%"}, {"frequency_cm-1": 312, "symmetry": "E2u", "relative_intensity": null, "raman_active": false, "kinetic_energy": "O 97%"}, {"frequency_cm-1": 326, "symmetry": "E1g", "relative_intensity": null, "raman_active": true, "kinetic_energy": "Mn 71%, O 28%"}, {"frequency_cm-1": 327, "symmetry": "E1u (⊥ c)", "relative_intensity": 11, "raman_active": false, "kinetic_energy": "O 94%"}, {"frequency_cm-1": 346, "symmetry": "E2u", "relative_intensity": null, "raman_active": false, "kinetic_energy": "Mn 79%"}, {"frequency_cm-1": 350, "symmetry": "A2u (∥ c)", "relative_intensity": 38, "raman_active": false, "kinetic_energy": "O 50%, Mn 48%"}, {"frequency_cm-1": 356, "symmetry": "A1g", "relative_intensity": null, "raman_active": true, "kinetic_energy": "O 58%, Mn 42%"}, {"frequency_cm-1": 377, "symmetry": "E2g", "relative_intensity": null, "raman_active": true, "kinetic_energy": "O 99%"}, {"frequency_cm-1": 377, "symmetry": "E1g", "relative_intensity": null, "raman_active": true, "kinetic_energy": "O 87%"}, {"frequency_cm-1": 388, "symmetry": "B2u", "relative_intensity": null, "raman_active": false, "kinetic_energy": "O 41%, Mn 34%, Zr 24%"}, {"frequency_cm-1": 409, "symmetry": "B1g", "relative_intensity": null, "raman_active": false, "kinetic_energy": "O 94%"}, {"frequency_cm-1": 432, "symmetry": "E2u", "relative_intensity": null, "raman_active": false, "kinetic_energy": "O 100%", "motion": "stretches Mn–O"}, {"frequency_cm-1": 433, "symmetry": "E1g", "relative_intensity": null, "raman_active": true, "kinetic_energy": "O 100%", "motion": "stretches Mn–O"}, {"frequency_cm-1": 439, "symmetry": "E2g", "relative_intensity": null, "raman_active": true, "kinetic_energy": "O 77%, Mn 23%"}, {"frequency_cm-1": 441, "symmetry": "B2u", "relative_intensity": null, "raman_active": false, "kinetic_energy": "O 58%, Mn 42%"}, {"frequency_cm-1": 442, "symmetry": "E1u (⊥ c)", "relative_intensity": 8, "raman_active": false, "kinetic_energy": "O 75%, Mn 23%"}, {"frequency_cm-1": 455, "symmetry": "A1g", "relative_intensity": null, "raman_active": true, "kinetic_energy": "O 53%, Mn 47%"}, {"frequency_cm-1": 469, "symmetry": "A2u (∥ c)", "relative_intensity": 39, "raman_active": false, "kinetic_energy": "O 86%", "motion": "stretches Mn–O"}, {"frequency_cm-1": 519, "symmetry": "E1u (⊥ c)", "relative_intensity": 100, "raman_active": false, "kinetic_energy": "O 73%, Mn 27%", "motion": "stretches Mn–O"}, {"frequency_cm-1": 524, "symmetry": "E2u", "relative_intensity": null, "raman_active": false, "kinetic_energy": "O 99%", "motion": "stretches Mn–O"}, {"frequency_cm-1": 529, "symmetry": "E2g", "relative_intensity": null, "raman_active": true, "kinetic_energy": "O 71%, Mn 29%", "motion": "stretches Mn–O"}, {"frequency_cm-1": 542, "symmetry": "E1u (⊥ c)", "relative_intensity": 6, "raman_active": false, "kinetic_energy": "O 94%", "motion": "stretches Mn–O"}, {"frequency_cm-1": 547, "symmetry": "E1g", "relative_intensity": null, "raman_active": true, "kinetic_energy": "O 99%", "motion": "stretches Mn–O"}, {"frequency_cm-1": 555, "symmetry": "E2g", "relative_intensity": null, "raman_active": true, "kinetic_energy": "O 100%", "motion": "stretches Mn–O"}, {"frequency_cm-1": 603, "symmetry": "B1g", "relative_intensity": null, "raman_active": false, "kinetic_energy": "O 76%, Mn 23%", "motion": "stretches Mn–O"}, {"frequency_cm-1": 620, "symmetry": "A1g", "relative_intensity": null, "raman_active": true, "kinetic_energy": "O 93%", "motion": "stretches Mn–O"}, {"frequency_cm-1": 621, "symmetry": "B2u", "relative_intensity": null, "raman_active": false, "kinetic_energy": "O 90%", "motion": "stretches Mn–O"}, {"frequency_cm-1": 646, "symmetry": "A2u (∥ c)", "relative_intensity": 9, "raman_active": false, "kinetic_energy": "O 95%", "motion": "stretches Mn–O"}, {"frequency_cm-1": 732, "symmetry": "B2u", "relative_intensity": null, "raman_active": false, "kinetic_energy": "O 89%", "motion": "stretches Mn–O"}, {"frequency_cm-1": 774, "symmetry": "B1g", "relative_intensity": null, "raman_active": false, "kinetic_energy": "O 96%", "motion": "stretches Mn–O"}, {"frequency_cm-1": 781, "symmetry": "A1g", "relative_intensity": null, "raman_active": true, "kinetic_energy": "O 95%", "motion": "stretches Mn–O"}]}, "structure": {"cell": {"a": 5.741, "c": 14.043}, "sites": [["Ba", "2b", 0, 0, 0.25], ["Ba", "4f", "1/3", "2/3", 0.0951], ["Mn", "4f", "1/3", "2/3", 0.6591], ["Zr", "2a", 0, 0, 0], ["O", "6h", 0.5219, 0.0438, 0.25], ["O", "12k", 0.1728, 0.3456, 0.5849]], "relaxed_in": "r²SCAN+U (U = 1.7 eV on Mn)", "starting_structure": "a guess, made by putting other elements into another crystal's structure, and relaxing or resizing it with learned potentials"}, "ground_state": {"method": "r²SCAN+U", "program": "dft", "energy_above_hull_meV_per_atom": 1, "magnetic_order": "antiferromagnetic"}, "notes_on_the_results": {"notes": ["The Born charges, as means over directions and each element's atoms, are 2.85 for Ba, 4.08 for Mn, 6.90 for Zr and −2.62 for O. A line's dipole needn't follow from the mean Born charges, since their principal values run from 3.47 to 5.30 for Mn and from −5.09 to −1.35 for O."]}, "run_times": {"this_property": ["r²SCAN+U finite-difference Γ-point phonons with their ground state (30 atoms, 50 k-points, spin-polarised): 13 min on 16 vCPUs (Intel Xeon).", "r²SCAN+U single point with Berry-phase polarisation (30 atoms, 50 k-points, spin-polarised): 1.7 min on 4 vCPUs (Intel Xeon).", "r²SCAN+U single point with Berry-phase polarisation, 14 runs (30 atoms, 50 k-points, spin-polarised): 24 to 69 s each on 16 vCPUs, summing to 9.0 min.", "HSE06 single point (30 atoms, 18 k-points, spin-polarised): 80 s on 16 vCPUs (Intel Xeon).", "HSE06 DFPT permittivity and Born charges with their ground state (30 atoms, 18 k-points, further k-points of its own for the field's response, spin-polarised): 9.9 min on 32 vCPUs (Intel Xeon).", "Together these used 12 vCPU-hours."]}}